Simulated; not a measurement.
{"formula": "Y2MgRhO6", "space_group": "R3", "property": "orbital make-up of the electronic states", "method": {"name": "r²SCAN, with Löwdin's projections of the states", "program": "our DFT code", "known_error": "In our tests on 61 crystals, our DFT code and VASP agreed within 0.05 eV on a centre and 1 point on a share nine times in ten, but another choice of orbitals often changes a share by 10 to 60% of itself, and typically moves a centre by 0.1 eV, or by 0.3 for an early metal's d and 0.7 for a metal's p."}, "notes": ["Our DFT code projects the states on free atoms' orbitals, made orthogonal by Löwdin's method, and our own script averages over energy, so counts and shares are approximate.", "A shell's centre is the mean energy of the middle 80% of its filled states, over all its element's atoms, and its marks are the means around their 10% and 90% points. Its count includes its share of the bonds, so a formally empty shell has one too.", "What a shell has below the lowest energy that is counted, as in the 2s bands of N, O and F, is left out, so its count can be short.", "Energies are from the valence-band top, and states are counted down to −12 eV. A shell may have gaps between its marks, so its centre is a mean and needn't be a level. Weight in a distant band can pull a mark far out, and the centre too.", "The shares of the highest filled and the lowest empty state are means over any states that are degenerate with them. Those within 0.3 eV can differ, since a flatter band nearby can outweigh that state.", "The rest of the states lies in shells that aren't named, such as most elements' outer s, or in no orbital, as between the atoms. Most metals' empty p shells aren't projected on, so their neighbours' counts and shares take in part of that weight.", "The d shell of Y is wide enough to take in part of the neighbours' states, so its weight in the filled states can be too high.", "The remaining notes are on the crystal's structure and ground state.", "r²SCAN can choose the wrong magnetic order, or give one to a crystal that really has none."], "caution": "The crystal's structure or ground state is in some doubt; see the notes after the results.", "structure": {"cell": {"a": 5.472, "c": 13.603}, "sites": [["Y", "3a", 0, 0, 0], ["Y", "3a", 0, 0, 0.4973], ["Mg", "3a", 0, 0, 0.2258], ["Rh", "3a", 0, 0, 0.7194], ["O", "9b", 0.0691, 0.3427, 0.7951], ["O", "9b", 0.0729, 0.7189, 0.2966]], "relaxed_in": "r²SCAN", "starting_structure": "a calculated one from the Alexandria database"}, "values": {"filled_shells": {"Y 4d": {"electrons_per_atom": 1.2, "centre_eV": -3.74, "lower_mark_eV": -5.7, "upper_mark_eV": -1.6}, "Rh 4d": {"electrons_per_atom": 6.9, "centre_eV": -3.4, "lower_mark_eV": -5.9, "upper_mark_eV": -0.3}, "O 2p": {"electrons_per_atom": 5.0, "centre_eV": -3.25, "lower_mark_eV": -5.5, "upper_mark_eV": -1.4}}, "shares_within_0.3_eV_of_the_valence_band_top_percent": {"Rh 4d": 53, "O 2p": 42, "Y 4d": 3, "the rest": 2}, "shares_within_0.3_eV_of_the_conduction_band_bottom_percent": {"Rh 4d": 60, "O 2p": 35, "Y 4d": 3, "the rest": 2}, "shares_of_the_highest_filled_state_percent": {"Rh 4d": 50, "O 2p": 46, "Y 4d": 3, "the rest": 2}, "shares_of_the_lowest_empty_state_percent": {"Rh 4d": 64, "O 2p": 30, "Y 4d": 4, "the rest": 3}}, "ground_state": {"method": "r²SCAN", "program": "our DFT code", "energy_above_hull_meV_per_atom": 84, "magnetic_order": "antiferromagnetic"}, "notes_on_the_results": {"notes": ["The remaining notes are on the crystal's structure and ground state.", "Another structure of this formula, one built by analogy with a form of La₂MgRhO₆, in space group P2_1/c, lies 63 meV per atom below the crystal.", "In its magnetic order, a distortion strains the crystal by up to 1.2% and shifts atoms by up to 0.03 Å, which is averaged out in the structure that is given.", "Without a U, the gap in r²SCAN of a compound with moments on an open d shell can be several times too narrow.", "The ground state leaves out spin–orbit coupling, which is strong on Rh, and can change or remove the moments, and with them the order and any gap."]}, "run_times": {"this_property": ["Our DFT code, r²SCAN single point with density of states (20 atoms, 144 k-points, 1,008-point k-mesh for the density of states, spin-polarised): 4.7 min on 16 vCPUs (AMD EPYC)."]}}